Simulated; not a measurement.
{"series": "recombinative desorption, as the cover of the other sites changes (reaction: Cl* + H* → HCl(g); crystal: Si; face: (001)-2×1 with rebonded SB steps; at two neighbouring rebonded atoms at a step's foot (Si–Cl and Si–H))", "what_changes": "the cover of the other sites", "about": "These values are gathered from the members' own records, and the series may have further members that aren't given here. A pair of members is compared in the methods that have both. The methods disagree on it if two put it in opposite orders, each by more than any stated margin, and it's otherwise too close to tell if one is within that margin. Signs are counted likewise. A percentage is null where the mean size is within the margin. Agreement between methods doesn't show that they're right.", "quantities": [{"quantity": "the reaction energy, in eV", "methods_and_checks": [{"for": ["Cl"], "about": "Plane-wave PAW DFT on slabs in the DFT code, with no zero-point terms. A learned potential proposed the structures, r²SCAN+rVV10 converged them, and any other method is a single point on those. This sort of step missed our check against measurements. Against 6 measured barriers to the desorption of H₂ from Si, Ge and diamond, and of HCl and HBr from Ge, with zero-point terms added and the lowest of our mechanisms for each, r²SCAN+rVV10 was off by 0.33 eV on average (15% of their mean size), and too high in 4. On the same structures the error was 0.34 eV (15%) in HSE06-D3(BJ), 0.43 eV (19%) in rev-vdW-DF2, 0.49 eV (21%) in RPBE. Of 8 differences over 0.3 eV between those cases, r²SCAN+rVV10 had the right sign in 8, and was off by 0.63 eV (39%) on average. Most of the references rest on desorption peaks with an assumed prefactor, and are uncertain by about 15%. The largest misses, on diamond, are each for one mechanism. RPBE has no dispersion term, so can put a state that dispersion binds, as it does a large adsorbed molecule, far too high. The methods' agreement is therefore also counted without it. A value “on a cluster” is a hybrid's on the slab, corrected to the named method on a cluster that is cut from it, and so isn't independent of that hybrid's."}, {"for": ["H", "none"], "about": "Plane-wave PAW DFT on slabs in the DFT code, with no zero-point terms. A learned potential proposed the structures, r²SCAN+rVV10 converged them, and any other method is a single point on those. This sort of step missed our check against measurements. Against 6 measured barriers to the desorption of H₂ from Si, Ge and diamond, and of HCl and HBr from Ge, with zero-point terms added and the lowest of our mechanisms for each, r²SCAN+rVV10 was off by 0.33 eV on average (15% of their mean size), and too high in 4. On the same structures the error was 0.34 eV (15%) in HSE06-D3(BJ), 0.43 eV (19%) in rev-vdW-DF2, 0.49 eV (21%) in RPBE. Of 8 differences over 0.3 eV between those cases, r²SCAN+rVV10 had the right sign in 8, and was off by 0.63 eV (39%) on average. Most of the references rest on desorption peaks with an assumed prefactor, and are uncertain by about 15%. The largest misses, on diamond, are each for one mechanism. RPBE has no dispersion term, so can put a state that dispersion binds, as it does a large adsorbed molecule, far too high. The methods' agreement is therefore also counted without it."}], "members": [{"member": "Cl", "note": "Its own record lists a doubt.", "r²SCAN+rVV10": 3.15, "HSE06-D3(BJ)": 3.13, "rev-vdW-DF2": 3.08, "RPBE": 2.7}, {"member": "H", "r²SCAN+rVV10": 3.18, "HSE06-D3(BJ)": 3.17, "rev-vdW-DF2": 3.11, "RPBE": 2.77, "ωB97M-V": 3.53}, {"member": "none", "note": "Other bonds changed too, so its value isn't this step's."}], "agreement": {"margin": 0.03, "all methods but RPBE": {"on_each_member's_sign": {"agree": 2, "disagree": 0}, "on_each_pair's_order": {"agree": 0, "disagree": 0, "too_close_to_tell": 1}}, "all methods": {"on_each_member's_sign": {"agree": 2, "disagree": 0}, "on_each_pair's_order": {"agree": 0, "disagree": 0, "too_close_to_tell": 1}}, "HSE06-D3(BJ) against r²SCAN+rVV10": {"on_each_member's_sign": {"agree": 2, "disagree": 0}, "on_each_pair's_order": {"agree": 0, "disagree": 0, "too_close_to_tell": 1}, "mean_difference": -0.015, "mean_absolute_difference_as_percent_of_the_mean_size": 0.5, "mean_absolute_difference_in_changes_between_members_as_percent_of_their_mean_size": 33.3}, "rev-vdW-DF2 against r²SCAN+rVV10": {"on_each_member's_sign": {"agree": 2, "disagree": 0}, "on_each_pair's_order": {"agree": 0, "disagree": 0, "too_close_to_tell": 1}, "mean_difference": -0.07, "mean_absolute_difference_as_percent_of_the_mean_size": 2.2, "mean_absolute_difference_in_changes_between_members_as_percent_of_their_mean_size": 0.0}, "RPBE against r²SCAN+rVV10": {"on_each_member's_sign": {"agree": 2, "disagree": 0}, "on_each_pair's_order": {"agree": 0, "disagree": 0, "too_close_to_tell": 1}, "mean_difference": -0.43, "mean_absolute_difference_as_percent_of_the_mean_size": 13.6, "mean_absolute_difference_in_changes_between_members_as_percent_of_their_mean_size": 133.3}}}]}